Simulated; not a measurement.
{"formula": "Rb2Au2Pb", "space_group": "C2/c", "property": "optical response and colour of a metal", "method": {"name": "r²SCAN", "program": "dft", "known_error": "In our tests on 21 metals, its reflectance near 633 nm missed the measured one by 4 percentage points in the median, but by 19 to 28 in copper, TiN and AuAl₂, and in an earlier test by 38 in VN."}, "notes": ["The spectrum is that of independent particles, without local fields or spin–orbit coupling. The free electrons' damping isn't calculated, but taken as 0.1 eV. The transitions between bands are smeared by 0.1 eV, and their lifetimes, which would smooth peaks and dips, are left out.", "A reflectance is a flat surface's at normal incidence, and the colour is that of its mirror reflection in daylight. They and ε are means over polarisations. The film is free-standing and has that mean ε, and the sunlight is AM1.5G. The sphere is far smaller than the wavelength, and a value for a range is a mean over photon energy.", "r²SCAN puts the filled d bands of Au too high, so any transitions from them begin too low, in a true metal by some tenths of an eV.", "The lowest plasmon is taken as the first energy at which ε₁ rises through zero with an ε₂ under 2, or under 5 if that zero is sharp. The strongest peak of energy loss can lie far higher."], "structure": {"cell": {"a": 11.501, "b": 7.083, "c": 8.321, "beta": 100.62}, "sites": [["Rb", "8f", 0.1452, 0.1275, 0.1303], ["Au", "8f", 0.1426, 0.3495, 0.4964], ["Pb", "4e", 0, 0.5843, 0.25]], "relaxed_in": "r²SCAN", "starting_structure": "a calculated one from the Alexandria database"}, "values": {"unscreened_plasma_energy_of_free_electrons_eV": 1.94, "least_unscreened_plasma_energy_over_polarisations_eV": 1.64, "polarisation_of_plasmon_and_onset": "in the direction in which the crystal conducts best", "lowest_plasmon_eV": 7.06, "interband_onset_eV": null, "reflectance_percent": {"450 nm": 45, "550 nm": 45, "633 nm": 45, "650 nm": 45}, "permittivity_at_633_nm": {"ε1": 0.54, "ε2": 13}, "interband_ε2": {"0.5 eV": 25, "0.75 eV": 29, "1 eV": 23, "1.25 eV": 17, "1.5 eV": 13, "2 eV": 13, "3 eV": 5.9, "5 eV": 3.9}, "colour_CIELAB": {"L*": 73, "a*": 0, "b*": 0, "C*": 0}, "sunlight_absorbed_by_an_opaque_piece_percent": 53, "daylight_through_a_10_nm_film_percent": 39, "width_of_hyperbolic_range_eV": 0.0, "absorption_of_a_small_sphere_in_water_um2_per_um3": {"400 to 700 nm": 24, "700 to 1350 nm": 6.7}, "mean_interband_ε2_from_800_to_2500_nm": 22}, "ground_state": {"method": "r²SCAN", "program": "dft", "energy_above_hull_meV_per_atom": 43, "magnetic_order": "none"}, "notes_on_the_results": {"notes": ["The free electrons' plasma energy is 1.94 eV (2.4 at 36° from c, 1.8 at 47° from a and 1.6 along b). The plasmon is given for light polarised in the direction in which the crystal conducts best. That polarisation's ε₁ first rises through zero at 0.28 eV, but with an ε₂ of 53 that is too damped to count as a plasmon. The lowest zero that is sharp, or has little loss, is the plasmon at 7.06 eV.", "Up to 8 eV, the mean ε₂ of the transitions between bands has local peaks of 29 at 0.7 eV and 4.9 at 4.5 eV. For light polarised in the direction in which the crystal conducts best, the ε₂ of the transitions between bands is already over 1 at 0.3 eV, the lowest energy that is looked at, so no onset is given. A clear window, in which it stays under 1 just above the plasmon, is looked for only where the plasmon lies under 5 eV.", "At 633 nm, by axis, ε is −1.8 + 17i at 38° from a, −0.47 + 13i at 48° from c and 3.9 + 8.2i along b. Depending on the polarisation, the reflectance runs from 33 to 54%, a contrast of 21 points.", "Between 0.5 and 5 eV, a small sphere of it in water absorbs with its most prominent peak at 3.72 eV, where its cross-section for each volume is 78 μm² per μm³ and ε is −2.9 + 2.7i for the polarisation that absorbs most. The sphere's plasmon needs ε₁ near −3.5 and a small ε₂.", "From 0.89 eV to 6.39 eV, ε₁ is negative for one polarisation and positive for another, and that is the widest of several such stretches. But to count as hyperbolic it has to be larger in size than ε₂ in both, and no such range is 0.05 eV wide. Within that stretch it comes nearest at 3.92 eV, where ε is −1.5 + 2.3i at 36° from a and 2.7 + 4.1i along b."]}, "run_times": {"this_property": ["r²SCAN single point with independent-particle optics (10 atoms, 192 k-points, 160 bands, k·p interpolation between the k-points): 74 s on 16 vCPUs (Intel Xeon)."]}}